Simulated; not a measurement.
{"property": "adsorption energy", "adsorbate": "H2O", "adsorbate_name": "water", "adsorbate_formula": "H2O", "surface": "amorphous SiO₂ with 4.1 OH per nm²", "series": ["Adsorption of the hydrides of C, N, O and F on amorphous SiO₂ with 4.1 OH per nm², changing the element", "Adsorption of the hydrides of group 16 on amorphous SiO₂ with 4.1 OH per nm², changing the element", "Adsorption of water and the alcohols, ROH, on amorphous SiO₂ with 4.1 OH per nm², changing the group R", "Adsorption of OHx on amorphous SiO₂ with 4.1 OH per nm², changing the number of H", "Adsorption of oxidants on amorphous SiO₂ with 4.1 OH per nm², changing the oxidant", "Adsorption of H2O on hydroxylated amorphous oxides, changing the oxide", "Adsorption of H2O on hydroxylated SiO₂, changing its form and face", "Adsorption of H2O on the metals, nitrides and oxides that meet in selective deposition, changing the surface", "Adsorption of H2O on amorphous SiO₂, changing how the surface is ended"], "definition": "The energy of the slab with one adsorbate, less those of the relaxed clean slab and the free adsorbate, so that a negative one means binding. It has no zero-point, thermal or spin–orbit term.", "method": "Plane-wave PAW DFT, with a dipole correction and Gaussian smearing of 0.01 eV, extrapolated to none. r²SCAN+rVV10 relaxed the slabs at a cutoff of 570 eV with the Γ point. rev-vdW-DF2, RPBE-D3, HSE06-D3 and ωB97M-V are self-consistent single points on those structures, at 510 eV (570 for ωB97M-V). D3 is the dftd3 library's, with zero damping for RPBE and Becke–Johnson damping for HSE06. The free adsorbate is in a box, at Γ. The DFT code's cutoffs are the middle of a smooth edge, and its single points have its search for lower electronic states. The slab's runs have no spin, and that with the adsorbate was tested for a magnetic state.", "slab": "The slab was cut from a glass that the learned potential PET-MAD-S 1.6 quenched from the melt, and that r²SCAN+rVV10 relaxed to zero stress. Its lower part is held, and the cut bonds there are capped with H or OH. That potential chose which silanols to condense, and annealed the top, and r²SCAN+rVV10 then chose among several forms. Its cell has 60 O, 29 Si and 12 H, and one adsorbate on one side, which is 0.69 per nm².", "search": "The learned potential PET-MAD with D3 proposed poses from 80 starts and 24 further moves. DFT took a few steps in 10 trials, and went on to relax 4. The search was for the whole molecule, and didn't look for its reactions, whose products may lie much lower. Starts were put in contact, so a barrier may lie between the gas and a structure here.", "known_errors": "Against 14 measured energies of small molecules on hydroxylated silica, r²SCAN+rVV10 failed our check. It missed them by 0.51 eV on average (95% of their mean), mostly binding too strongly, and changes between like cases by 0.30 eV (326%). The other methods' errors in the energies were 83% in rev-vdW-DF2, 78% in RPBE-D3, 101% in HSE06-D3 and 93% in ωB97M-V. All but one of those cases set a powder against the best site of a small patch of glass, which has deep hollows and strained Si. They leave out additions across a Si–O bond, by a rule made after the first results. On quartz, the one crystal, r²SCAN+rVV10's error was 5%. In 76 adsorptions of molecules on silicon and, less often, its oxide and nitride, mostly weak ones, the mean differences from our values corrected to CCSD(T) were 8% (0.05 eV) for r²SCAN+rVV10, 10% for rev-vdW-DF2, 12% for ωB97M-V, 15% for RPBE-D3 and 17% for HSE06-D3. In 70 random cases, two searches that were at least as thorough as this one differed by over 0.05 eV in five (by up to 1.2 eV, or about 50%), and in a sixth only one of them found a minimum with the molecule whole. So a lower structure is missed in a few per cent or more. In 25 cases, 1.3 to 2 times the area moved the energy by 0.02 eV on average (1%), and 0.19 at most. In 27 cases on nine crystalline faces, a slab half as thick again moved it by 0.01 eV on average (1%) and 0.08 at most, but on rutile TiO₂(110) the thickness moved it by up to 0.3 eV (12%). ", "notes": ["This is one patch of 1.5 nm² of one glass, whose sites differ from each other and from other patches'. It has strained small rings, and hollows about 5 Å deep.", "The energies here count from a higher, metastable form."], "adsorption_energy_eV": {"r²SCAN+rVV10": -0.78, "rev-vdW-DF2": -0.74, "RPBE-D3": -0.68, "HSE06-D3": -0.75, "ωB97M-V": -0.71}, "agreement": "The 5 functionals agree on the sign. They span 0.10 eV, or 13% of r²SCAN+rVV10's value.", "log10_of_the_desorption_rate_per_s": {"about": "Only an estimate, which takes the binding energy for the barrier. Its prefactor of 1e15 per second is assumed, and could be off by two or three powers of ten. Each 0.1 eV of error in the energy is about another, and r²SCAN+rVV10 mostly binds too strongly, so the true rate is probably higher, and may lie outside the range. A reaction may come first.", "150 °C": {"r²SCAN+rVV10": 6, "range_over_the_functionals": [6, 7]}, "300 °C": {"r²SCAN+rVV10": 8, "range_over_the_functionals": [8, 9]}}, "in_r²SCAN+rVV10": {"geometry": {"about": "A bond here is a distance within 0.4 Å of the sum of two covalent radii, or 0.3 Å with H.", "binding": "No atom of it is within bonding distance of the surface. It donates 1 hydrogen bond and accepts 1 hydrogen bond.", "hydrogen_bonds_ang": [{"surface O–H···O": 1.63}, {"adsorbate O–H···O": 1.89}], "height_of_its_lowest_O_over_the_outermost_O_ang": -0.61, "its_most_changed_bonds_free_and_adsorbed_ang": {"O–H": [[0.96, 0.972], [0.96, 0.962]]}, "largest_move_in_the_slab_but_for_H_ang": {"O": 0.07}, "shortest_distance_to_its_periodic_images_ang": 11.09}, "parts_of_the_energy_eV": {"straining_the_slab": 0.08, "straining_the_adsorbate": 0.01, "joining_the_two_in_those_shapes": -0.87}, "rVV10's_term_within_the_whole_eV": -0.1, "bader_charges_e": {"net_on_the_adsorbate's_atoms": 0.03, "at_its_closest_bonds_before_and_after": {"surface H (which had bonds to 1 O)": [0.62, 0.67], "adsorbate O (which had bonds to 2 H)": [-1.14, -1.2], "adsorbate H (which had bonds to 1 O)": [0.57, 0.63], "surface O (which had bonds to 1 H and 1 Si)": [-1.44, -1.44]}}, "dipole_of_the_free_adsorbate_debye": 1.84, "shift_of_the_vacuum_level_on_adsorption_eV": 0.25, "vibrations": {"about": "Harmonic and unscaled. The slab is fixed. Modes against the surface are rough, and those under 100 cm⁻¹ aren't listed.", "free_per_cm": [3914, 3808, 1639], "adsorbed_per_cm": [3827, 3614, 1640, 635, 471, 309, 217, 148], "change_of_zero_point_energy_on_adsorption_eV": 0.1}, "other_relaxed_structures": [{"binding": "No atom of it is within bonding distance of the surface. It donates 1 hydrogen bond.", "energy_from_the_same_zero_eV": -0.4}], "structure": {"about": "In Å, from the slab's nearest atom, with z along the outward normal.", "cell_ang": [[12.048, 0.0, 0.0], [-0.184, 12.041, 0.0], [0.0, 0.0, 28.0]], "adsorbate": ["O 1.06 -1.22 -0.15", "H 1.63 -1.23 -0.92", "H 0.62 -2.09 -0.13"], "nearest_atoms_of_the_slab": ["H 0.00 0.00 0.00", "O -0.49 -3.62 -0.02", "O 1.93 -0.03 -3.05", "H -0.57 -4.14 0.78", "O -0.68 0.72 0.07", "O -1.06 -2.75 -2.34", "Si -1.49 -3.89 -1.28", "O 2.19 -2.67 -3.50", "Si 1.55 -1.27 -4.06", "Si 1.43 1.54 -2.98", "O -0.09 1.57 -2.40", "O -0.07 -1.30 -4.19", "Si -0.61 2.01 -0.89", "H -2.47 0.36 0.16"]}}, "orbital_levels_from_the_vacuum_eV": {"about": "A thin slab's edges differ from a thick crystal's, and may be those of either face. An empty level within 1.2 eV of the vacuum is left out.", "r²SCAN+rVV10": {"clean_slab_over_the_whole_zone": {"highest_filled": -8.15, "lowest_empty": -1.94}, "free_adsorbate": {"highest_filled": -7.59}, "with_the_adsorbate_on_the_mesh": {"highest_filled": -8.32, "lowest_empty": -2.17, "shares_of_those_on_the_adsorbate": [0.01, 0.04]}}, "HSE06": {"clean_slab_over_the_whole_zone": {"highest_filled": -9.09, "lowest_empty": -1.75}, "free_adsorbate": {"highest_filled": -8.68}, "with_the_adsorbate_on_the_mesh": {"highest_filled": -9.28, "lowest_empty": -1.96, "shares_of_those_on_the_adsorbate": [0.01, 0.04]}}}, "runs_below": "They are those on the slab with its adsorbate, and any that ran out of memory. The references' had like inputs, and are left out with their warnings. The first steps were stopped after six on purpose, which the DFT code can call a failure.", "run_times": ["search for poses with the learned potential PET-MAD-S 1.6.0 and D3 (104 atoms): 1,862 s on 16 vCPUs (AMD EPYC).", "r²SCAN+rVV10 first steps from several poses in the DFT code, 3 runs (104 atoms): 149 to 285 s each on 8 vCPUs (AMD EPYC).", "r²SCAN+rVV10 relaxation, 4 runs (104 atoms): 32 to 130 s each on 8 vCPUs (AMD EPYC).", "r²SCAN+rVV10 forces at displaced structures, for vibrations, in the DFT code (104 atoms): 412 s on 8 vCPUs (AMD EPYC).", "r²SCAN+rVV10 single point, 3 runs (104 atoms): 90 to 152 s each on 8 vCPUs (AMD EPYC).", "rev-vdW-DF2 and RPBE single points (104 atoms): 35 s on 8 vCPUs (AMD EPYC).", "HSE06 single point (104 atoms): 12 s on one H200.", "ωB97M-V single point (104 atoms): 15 s on one H200."]}